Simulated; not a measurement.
{"material": "amorphous SiO₂/largely crystalline HfO₂ with an oxide layer of 50% La and 50% Pa", "family": "dipole layers between amorphous silica and largely crystalline hafnia", "design": {"dopant": "La", "codopant": "Pa", "share": 50}, "added_cations_1e14_per_cm2": {"La": 3.63, "Pa": 3.63}, "method": "Learned potentials made this structure. NEP89 quenched the two films, and PET-MAD relaxed them, and then, with every mass set to 25 u, melted the middle of the stack at 5000 K, held it at 3200 K for 4.5 ps, cooled it to 1400 K in 9 ps and then to 100 K, and relaxed it. r²SCAN at 500 eV (PAW, Γ point, dipole correction) then relaxed it for up to 12 steps, towards 0.12 eV/Å. Atoms tagged 0 stayed where the potentials put them, and those tagged 2 moved as one body. The undoped stacks' and crystalline oxides' values were calculated beforehand in the DFT code, with the same PAW files. A threshold shift is the vacuum step of a blank, which is the same stack with a layer of HfO₂, less this stack's.", "check_against_measurements": "This method missed its check: for six elements, differences between mean shifts were 0.32 V off, where 0.25 was allowed and predicting no change gives 0.44. That supports a large change's direction, and not its size. The other quantities are unchecked. No measured shift was compared for Pa.", "limits": "There is no silicon channel, gate metal or fixed charge, and the layer was put at the interface by hand. The potentials have no explicit long-range electrostatics. PET-MAD's energies favour large dipoles more than r²SCAN's do, so it probably exaggerates differences between layers. The slab's free faces can set its gap. The melt's height is fixed by an assumed volume for each oxide, which the added thickness mostly repeats.", "note": "This is one small glass. Its step scatters from glass to glass by 0.6 to 1.2 V, depending on the layer, so only the mean of many is a prediction. A state's shares are as the DFT code divides it among the atoms, and another division would give other shares.", "zero_of_the_shifts": "The blank only adds HfO₂ to HfO₂, which should shift nothing, yet its vacuum step lies 0.26 ± 0.05 V from that of the stack with no layer, for an unknown cause. So the zero of these shifts is unsure by about that much, and those from the blank were mostly more negative than the measured ones.", "threshold_shift_of_all_cells_V": {"mean": -0.387, "standard_error": 0.07, "cells": 128, "mean_from_the_stack_with_no_layer": -0.122}, "r2SCAN": {"vacuum_step_hafnia_less_silica_eV": -1.516, "slab_gap_eV": 3.029, "highest_filled_state_shares": {"Si": 0.02, "O": 0.8, "Hf": 0.0, "La": 0.0, "Pa": 0.18}, "lowest_empty_state_shares": {"Si": 0.0, "O": 0.11, "Hf": 0.01, "La": 0.0, "Pa": 0.87}, "threshold_shift_V": 0.143, "largest_force_left_eV_per_angstrom": 0.114, "dopants": {"La": {"effective_coordination_number": 5.66, "oxygen_bond_angstrom": 2.439, "share_of_its_oxygens_on_Si": 0.5, "share_of_its_oxygens_on_Hf": 0.41}, "Pa": {"effective_coordination_number": 5.08, "oxygen_bond_angstrom": 2.161, "share_of_its_oxygens_on_Si": 0.53, "share_of_its_oxygens_on_Hf": 0.26}}, "Si_O_Si_bridges": 40, "oxygens_on_one_Si": 16, "O_O_bonds": 0}, "structure_from_the_learned_potentials": {"cell_angstrom": [10.5, 10.5, 30.0], "elements": "Si Si Si O Si O Si O O O O Si Si Si Si O O Si O Si Si O O Si O Si O O Si O O Si O Si O Si Si O Si Si Si O O O O O O O O Si O O O O Si O O O O O O O O O O O O O O O O O O Hf Hf O O O O O O O O O Hf O O O O O O O O Hf O O O Hf O Hf O O Hf O Hf Hf Hf O O O Hf O O Hf Hf O O Hf O O Hf Hf O O O Hf Hf O O Hf Hf O Hf O O O O Hf Hf O O Hf O O O O O O O O La O Pa O La Pa O O La La O O O O O O Pa Pa", "tags": "101111000111011101011101101001101000010001110000010101001001000001010111211112112111222122212111221211221122222222112222112121111211212112121221111111111111111111111111", "positions_angstrom": [[3.294, 5.361, 11.26], [4.583, 10.281, 6.332], [5.879, 6.754, 11.498], [0.462, 10.127, 14.16], [4.514, 1.259, 13.22], [8.263, 4.092, 10.3], [7.96, 3.932, 8.718], [3.571, 0.845, 5.574], [2.392, 4.998, 7.836], [8.537, 5.661, 17.058], [5.857, 6.875, 9.89], [5.648, 8.901, 13.696], [2.43, 1.911, 6.091], [1.904, 6.183, 13.794], [4.21, 2.427, 10.655], [3.181, 5.905, 14.778], [4.439, 0.126, 7.935], [9.305, 0.746, 11.563], [9.932, 1.533, 7.59], [8.51, 5.358, 11.303], [8.352, 2.108, 14.08], [4.64, 5.802, 12.026], [4.771, 2.489, 9.113], [0.291, 2.606, 15.923], [3.13, 1.194, 10.257], [3.667, 1.329, 8.737], [3.131, 6.23, 9.94], [2.744, 3.464, 5.663], [8.448, 7.494, 6.889], [8.363, 1.712, 12.514], [0.746, 5.215, 14.375], [3.612, 7.319, 6.619], [9.097, 9.761, 12.2], [7.721, 10.218, 6.151], [0.664, 5.128, 5.97], [2.115, 6.365, 8.668], [6.062, 6.389, 8.358], [3.108, 8.838, 11.35], [2.249, 4.91, 6.211], [8.604, 1.15, 8.444], [9.87, 1.815, 5.987], [0.376, 1.138, 11.754], [0.336, 8.659, 10.403], [7.115, 8.686, 14.4], [9.361, 3.34, 5.649], [0.924, 1.578, 5.522], [7.606, 2.42, 8.259], [9.434, 7.773, 8.167], [8.337, 8.736, 5.848], [10.094, 7.471, 9.628], [4.711, 6.505, 7.497], [5.149, 1.973, 11.842], [7.852, 10.403, 7.763], [2.958, 0.83, 12.949], [9.651, 4.77, 6.393], [9.295, 4.494, 7.965], [0.666, 6.301, 9.293], [6.132, 10.405, 5.805], [3.072, 6.178, 5.563], [7.105, 5.821, 11.981], [4.128, 8.732, 6.033], [7.008, 7.414, 7.583], [8.808, 6.131, 6.058], [6.715, 4.896, 8.347], [2.352, 7.602, 7.629], [4.476, 2.486, 14.251], [8.712, 0.802, 5.407], [9.914, 2.576, 14.437], [2.51, 1.845, 7.718], [8.875, 0.876, 10.007], [5.806, 8.162, 12.245], [9.421, 4.881, 12.528], [8.522, 1.752, 24.519], [5.648, 8.783, 19.308], [8.253, 10.473, 20.499], [10.334, 4.056, 16.44], [8.14, 0.848, 15.085], [8.492, 3.503, 22.565], [7.047, 10.293, 18.786], [9.553, 0.034, 18.909], [0.838, 8.738, 24.593], [4.366, 1.765, 20.892], [7.498, 3.412, 14.436], [9.242, 5.29, 20.771], [4.647, 5.24, 23.049], [8.526, 8.744, 24.529], [8.49, 10.491, 22.573], [7.082, 5.99, 14.903], [5.767, 3.494, 22.753], [3.277, 1.745, 24.531], [8.495, 7.002, 22.564], [6.79, 4.018, 19.486], [0.522, 6.996, 22.764], [2.933, 3.471, 20.345], [4.502, 8.336, 14.649], [9.508, 3.174, 18.937], [3.278, 8.735, 24.519], [7.236, 6.993, 24.146], [5.767, 8.454, 17.199], [9.902, 5.248, 23.051], [7.11, 1.675, 20.553], [9.452, 7.456, 18.797], [7.231, 3.498, 24.145], [3.243, 6.974, 22.571], [8.367, 7.151, 20.439], [3.046, 0.042, 20.451], [9.902, 8.743, 23.062], [3.237, 10.497, 22.575], [3.238, 3.484, 22.566], [3.276, 5.231, 24.525], [9.903, 1.746, 23.058], [0.836, 1.746, 24.588], [0.833, 5.246, 24.583], [7.234, 10.495, 24.153], [5.69, 1.796, 19.096], [6.805, 6.82, 19.146], [0.515, 3.496, 22.767], [1.987, 10.492, 24.163], [6.087, 8.741, 24.577], [0.516, 10.493, 22.779], [8.354, 3.373, 20.481], [5.351, 5.248, 18.946], [6.082, 5.244, 24.575], [4.496, 0.044, 18.97], [8.523, 5.252, 24.516], [2.883, 6.983, 20.423], [8.292, 0.641, 17.23], [9.447, 7.23, 15.057], [1.846, 5.266, 20.396], [1.986, 6.988, 24.156], [0.476, 8.834, 19.253], [9.668, 1.649, 20.945], [4.646, 1.745, 23.055], [4.363, 8.787, 20.919], [6.084, 1.751, 24.578], [1.833, 8.742, 20.743], [1.753, 2.483, 15.334], [4.654, 8.739, 23.053], [0.459, 1.708, 19.188], [5.762, 10.495, 22.769], [1.644, 3.257, 18.72], [1.986, 3.492, 24.154], [5.768, 6.99, 22.754], [4.388, 5.273, 20.81], [8.986, 6.692, 10.527], [5.246, 5.659, 16.933], [2.1, 5.407, 12.334], [1.636, 7.333, 18.548], [8.62, 9.248, 16.592], [5.468, 10.498, 13.483], [3.628, 7.518, 16.509], [1.845, 1.725, 20.721], [7.422, 7.261, 16.736], [4.352, 3.41, 18.823], [5.253, 4.529, 14.791], [1.589, 9.512, 12.133], [9.669, 8.792, 20.93], [1.491, 7.71, 13.552], [0.194, 5.212, 18.464], [1.558, 2.762, 13.137], [4.241, 7.142, 18.927], [6.809, 1.945, 17.449], [10.226, 1.476, 16.95], [7.093, 8.77, 20.779], [3.332, 3.731, 11.042], [1.644, 10.472, 18.844], [9.115, 5.162, 14.711], [9.161, 9.303, 14.357]]}, "structure_after_r2SCAN": {"cell_angstrom": [10.5, 10.5, 30.0], "elements": "Si Si Si O Si O Si O O O O Si Si Si Si O O Si O Si Si O O Si O Si O O Si O O Si O Si O Si Si O Si Si Si O O O O O O O O Si O O O O Si O O O O O O O O O O O O O O O O O O Hf Hf O O O O O O O O O Hf O O O O O O O O Hf O O O Hf O Hf O O Hf O Hf Hf Hf O O O Hf O O Hf Hf O O Hf O O Hf Hf O O O Hf Hf O O Hf Hf O Hf O O O O Hf Hf O O Hf O O O O O O O O La O Pa O La Pa O O La La O O O O O O Pa Pa", "tags": "101111000111011101011101101001101000010001110000010101001001000001010111211112112111222122212111221211221122222222112222112121111211212112121221111111111111111111111111", "positions_angstrom": [[3.275, 5.38, 11.284], [4.583, 10.281, 6.332], [5.835, 6.82, 11.495], [0.359, 10.095, 14.207], [4.39, 1.306, 13.195], [8.238, 4.107, 10.306], [7.96, 3.932, 8.718], [3.571, 0.845, 5.574], [2.392, 4.998, 7.836], [8.368, 5.946, 16.918], [5.827, 6.89, 9.886], [5.53, 8.963, 13.671], [2.43, 1.911, 6.091], [1.792, 6.193, 13.774], [4.194, 2.435, 10.646], [3.033, 5.913, 14.802], [4.439, 0.126, 7.935], [9.242, 0.81, 11.571], [9.932, 1.533, 7.59], [8.458, 5.377, 11.305], [8.202, 2.246, 14.016], [4.588, 5.899, 12.068], [4.771, 2.489, 9.113], [0.046, 2.758, 15.941], [3.096, 1.221, 10.247], [3.667, 1.329, 8.737], [3.11, 6.232, 9.955], [2.744, 3.464, 5.663], [8.448, 7.494, 6.889], [8.266, 1.789, 12.473], [0.594, 5.302, 14.359], [3.612, 7.319, 6.619], [9.021, 9.828, 12.217], [7.721, 10.218, 6.151], [0.664, 5.128, 5.97], [2.115, 6.365, 8.668], [6.062, 6.389, 8.358], [3.059, 8.904, 11.398], [2.249, 4.91, 6.211], [8.604, 1.15, 8.444], [9.87, 1.815, 5.987], [0.302, 1.199, 11.812], [0.29, 8.675, 10.411], [6.938, 8.758, 14.483], [9.361, 3.34, 5.649], [0.924, 1.578, 5.522], [7.606, 2.42, 8.259], [9.434, 7.773, 8.167], [8.337, 8.736, 5.848], [10.079, 7.471, 9.626], [4.711, 6.505, 7.497], [5.115, 1.911, 11.824], [7.852, 10.403, 7.763], [2.852, 0.828, 12.926], [9.651, 4.77, 6.393], [9.295, 4.494, 7.965], [0.664, 6.311, 9.297], [6.132, 10.405, 5.805], [3.072, 6.178, 5.563], [7.062, 5.887, 11.975], [4.128, 8.732, 6.033], [7.008, 7.414, 7.583], [8.808, 6.131, 6.058], [6.715, 4.896, 8.347], [2.352, 7.602, 7.629], [4.225, 2.608, 14.127], [8.712, 0.802, 5.407], [9.748, 2.702, 14.427], [2.51, 1.845, 7.718], [8.87, 0.892, 10.005], [5.79, 8.252, 12.217], [9.325, 4.902, 12.561], [8.068, 2.034, 24.468], [5.248, 9.048, 19.226], [7.829, 10.726, 20.444], [10.083, 4.226, 16.405], [7.93, 0.998, 15.029], [8.038, 3.784, 22.514], [6.677, 10.5, 18.701], [9.156, 0.295, 18.88], [0.383, 9.02, 24.542], [3.948, 2.059, 20.825], [7.333, 3.549, 14.344], [8.818, 5.552, 20.72], [4.192, 5.522, 22.998], [8.071, 9.026, 24.478], [8.035, 10.773, 22.522], [6.898, 6.132, 14.888], [5.312, 3.775, 22.702], [2.822, 2.026, 24.48], [8.041, 7.284, 22.513], [6.38, 4.252, 19.427], [0.068, 7.278, 22.713], [2.534, 3.739, 20.294], [4.347, 8.338, 14.524], [9.099, 3.433, 18.882], [2.824, 9.017, 24.468], [6.782, 7.275, 24.094], [5.429, 8.674, 17.13], [9.448, 5.53, 23.0], [6.693, 1.925, 20.46], [9.062, 7.707, 18.772], [6.776, 3.779, 24.094], [2.789, 7.255, 22.52], [7.96, 7.42, 20.389], [2.642, 0.318, 20.394], [9.448, 9.025, 23.011], [2.782, 10.779, 22.524], [2.783, 3.766, 22.514], [2.822, 5.513, 24.474], [9.448, 2.027, 23.006], [0.381, 2.028, 24.537], [0.378, 5.528, 24.532], [6.779, 10.777, 24.102], [5.291, 2.088, 19.007], [6.442, 7.06, 19.062], [0.06, 3.777, 22.716], [1.533, 10.773, 24.112], [5.632, 9.023, 24.526], [0.061, 10.775, 22.728], [7.946, 3.631, 20.425], [4.97, 5.515, 18.907], [5.627, 5.526, 24.524], [4.121, 0.318, 18.932], [8.068, 5.534, 24.465], [2.488, 7.268, 20.352], [7.931, 0.822, 17.175], [9.273, 7.385, 14.868], [1.455, 5.549, 20.352], [1.531, 7.269, 24.105], [0.079, 9.095, 19.197], [9.235, 1.919, 20.903], [4.191, 2.027, 23.004], [3.936, 9.041, 20.844], [5.629, 2.032, 24.527], [1.405, 9.001, 20.698], [1.535, 2.545, 15.453], [4.2, 9.021, 23.002], [0.052, 1.974, 19.171], [5.307, 10.776, 22.718], [1.247, 3.518, 18.696], [1.532, 3.773, 24.103], [5.314, 7.272, 22.704], [3.99, 5.559, 20.763], [8.973, 6.694, 10.528], [5.058, 5.914, 16.894], [2.065, 5.375, 12.352], [1.261, 7.613, 18.476], [8.354, 9.411, 16.58], [5.353, 10.577, 13.576], [3.326, 7.689, 16.375], [1.432, 2.0, 20.7], [7.077, 7.459, 16.669], [3.95, 3.699, 18.742], [5.123, 4.62, 14.819], [1.504, 9.538, 12.129], [9.246, 9.068, 20.883], [1.478, 7.732, 13.509], [-0.185, 5.472, 18.453], [1.498, 2.806, 13.229], [3.855, 7.386, 18.836], [6.433, 2.151, 17.36], [9.878, 1.682, 16.958], [6.66, 9.026, 20.72], [3.379, 3.762, 11.065], [1.248, 10.749, 18.825], [8.947, 5.308, 14.706], [8.993, 9.451, 14.373]]}, "run_times": ["melt and quench of 2 cells with the learned potential PET-MAD, 64 runs (168 atoms): 1,933 to 6,230 s each on 4 vCPUs (AMD EPYC, Intel Xeon).", "r²SCAN relaxation, 128 runs (168 atoms): 371 to 2,107 s each on 16 vCPUs (AMD EPYC, Intel Xeon).", "HSE06 single point, 4 runs (168 atoms): 621 to 896 s each on 16 vCPUs (AMD EPYC, Intel Xeon)."]}